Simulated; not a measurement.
{"series": "Responses to fields and strains: ZrO2 with 2 X on cation sites and 1 anion vacancy, in a cell of 32 formula units, with the dopants filling adjacent cation planes in turn, normal to the polar phase's b axis, stress-free", "what_changes": "the element X", "about": "These values are gathered from the members' own records, and the series may have further members that aren't given here. A pair of members is compared in the methods that have both. The methods disagree on it if two put it in opposite orders, each by more than any stated margin, and it's otherwise too close to tell if one is within that margin. Signs are counted likewise. A percentage is null where the mean size is within the margin. Agreement between methods doesn't show that they're right.", "quantities": [{"quantity": "the polar phase's mean static permittivity", "methods_and_checks": ["DFT, for one domain at 0 K, from structures that the learned potential PET-MAD proposed. Each functional has its own relaxations. Against measurements, the static permittivity of stress-free cells in r²SCAN+rVV10 had errors of −31 to +145% (8 values) in HfO2 and its alloys and −11 to +27% (6 values) in ZrO2 and its alloys."], "members": [{"member": "Al", "r²SCAN+rVV10": 26.9, "r²SCAN": 27.7, "PBEsol": 28.0, "LDA": 26.6, "HSE06": 26.5}, {"member": "Y", "r²SCAN+rVV10": 25.8, "r²SCAN": 26.6, "PBEsol": 27.1, "LDA": 25.5, "HSE06": 25.7}, {"member": "La", "r²SCAN+rVV10": 27.0, "r²SCAN": 27.8, "PBEsol": 28.6, "LDA": 27.5, "HSE06": 26.8}], "agreement": {"margin": 0.3, "all methods": {"on_each_member's_sign": {"agree": 3, "disagree": 0}, "on_each_pair's_order": {"agree": 2, "disagree": 0, "too_close_to_tell": 1}}, "r²SCAN against r²SCAN+rVV10": {"on_each_member's_sign": {"agree": 3, "disagree": 0}, "on_each_pair's_order": {"agree": 2, "disagree": 0, "too_close_to_tell": 1}, "mean_difference": 0.8, "mean_absolute_difference_as_percent_of_the_mean_size": 3.0, "mean_absolute_difference_in_changes_between_members_as_percent_of_their_mean_size": 0.0}, "PBEsol against r²SCAN+rVV10": {"on_each_member's_sign": {"agree": 3, "disagree": 0}, "on_each_pair's_order": {"agree": 2, "disagree": 0, "too_close_to_tell": 1}, "mean_difference": 1.33, "mean_absolute_difference_as_percent_of_the_mean_size": 5.0, "mean_absolute_difference_in_changes_between_members_as_percent_of_their_mean_size": 41.7}, "LDA against r²SCAN+rVV10": {"on_each_member's_sign": {"agree": 3, "disagree": 0}, "on_each_pair's_order": {"agree": 2, "disagree": 0, "too_close_to_tell": 1}, "mean_difference": -0.0333, "mean_absolute_difference_as_percent_of_the_mean_size": 1.4, "mean_absolute_difference_in_changes_between_members_as_percent_of_their_mean_size": 66.7}, "HSE06 against r²SCAN+rVV10": {"on_each_member's_sign": {"agree": 3, "disagree": 0}, "on_each_pair's_order": {"agree": 2, "disagree": 0, "too_close_to_tell": 1}, "mean_difference": -0.233, "mean_absolute_difference_as_percent_of_the_mean_size": 0.9, "mean_absolute_difference_in_changes_between_members_as_percent_of_their_mean_size": 25.0}}}, {"quantity": "the polar phase's e33, in C/m²", "methods_and_checks": ["DFT, for one domain at 0 K, from structures that the learned potential PET-MAD proposed. Each functional has its own relaxations. Signs are for an axis along the polarisation, as counted from the fluorite structure. This quantity wasn't checked against measurements in HfO2 or ZrO2."], "members": [{"member": "Al", "r²SCAN+rVV10": -1.83, "r²SCAN": -1.64, "PBEsol": -1.76, "LDA": -2.02, "HSE06": -1.57}, {"member": "Y", "r²SCAN+rVV10": -1.72, "r²SCAN": -1.49, "PBEsol": -1.59, "LDA": -1.87, "HSE06": -1.38}, {"member": "La", "r²SCAN+rVV10": -1.86, "r²SCAN": -1.54, "PBEsol": -1.67, "LDA": -2.08, "HSE06": -1.44}], "agreement": {"margin": 0.015, "all methods": {"on_each_member's_sign": {"agree": 3, "disagree": 0}, "on_each_pair's_order": {"agree": 2, "disagree": 1}}, "r²SCAN against r²SCAN+rVV10": {"on_each_member's_sign": {"agree": 3, "disagree": 0}, "on_each_pair's_order": {"agree": 2, "disagree": 1}, "mean_difference": 0.247, "mean_absolute_difference_as_percent_of_the_mean_size": 13.7, "mean_absolute_difference_in_changes_between_members_as_percent_of_their_mean_size": 92.9}, "PBEsol against r²SCAN+rVV10": {"on_each_member's_sign": {"agree": 3, "disagree": 0}, "on_each_pair's_order": {"agree": 2, "disagree": 1}, "mean_difference": 0.13, "mean_absolute_difference_as_percent_of_the_mean_size": 7.2, "mean_absolute_difference_in_changes_between_members_as_percent_of_their_mean_size": 85.7}, "LDA against r²SCAN+rVV10": {"on_each_member's_sign": {"agree": 3, "disagree": 0}, "on_each_pair's_order": {"agree": 3, "disagree": 0}, "mean_difference": -0.187, "mean_absolute_difference_as_percent_of_the_mean_size": 10.4, "mean_absolute_difference_in_changes_between_members_as_percent_of_their_mean_size": 50.0}, "HSE06 against r²SCAN+rVV10": {"on_each_member's_sign": {"agree": 3, "disagree": 0}, "on_each_pair's_order": {"agree": 2, "disagree": 1}, "mean_difference": 0.34, "mean_absolute_difference_as_percent_of_the_mean_size": 18.9, "mean_absolute_difference_in_changes_between_members_as_percent_of_their_mean_size": 114.3}}}, {"quantity": "the polar phase's d33 with its plane clamped, in pm/V", "methods_and_checks": ["DFT, for one domain at 0 K, from structures that the learned potential PET-MAD proposed. Each functional has its own relaxations. Signs are for an axis along the polarisation, as counted from the fluorite structure. This quantity wasn't checked against measurements in HfO2 or ZrO2."], "members": [{"member": "Al", "r²SCAN+rVV10": -5.08, "r²SCAN": -4.74, "PBEsol": -5.01, "LDA": -5.4, "HSE06": -4.55}, {"member": "Y", "r²SCAN+rVV10": -4.77, "r²SCAN": -4.06, "PBEsol": -4.51, "LDA": -5.17, "HSE06": -3.6}, {"member": "La", "r²SCAN+rVV10": -5.35, "r²SCAN": -4.3, "PBEsol": -4.88, "LDA": -5.95, "HSE06": -3.87}], "agreement": {"margin": 0.05, "all methods": {"on_each_member's_sign": {"agree": 3, "disagree": 0}, "on_each_pair's_order": {"agree": 2, "disagree": 1}}, "r²SCAN against r²SCAN+rVV10": {"on_each_member's_sign": {"agree": 3, "disagree": 0}, "on_each_pair's_order": {"agree": 2, "disagree": 1}, "mean_difference": 0.7, "mean_absolute_difference_as_percent_of_the_mean_size": 13.8, "mean_absolute_difference_in_changes_between_members_as_percent_of_their_mean_size": 122.4}, "PBEsol against r²SCAN+rVV10": {"on_each_member's_sign": {"agree": 3, "disagree": 0}, "on_each_pair's_order": {"agree": 2, "disagree": 1}, "mean_difference": 0.267, "mean_absolute_difference_as_percent_of_the_mean_size": 5.3, "mean_absolute_difference_in_changes_between_members_as_percent_of_their_mean_size": 69.0}, "LDA against r²SCAN+rVV10": {"on_each_member's_sign": {"agree": 3, "disagree": 0}, "on_each_pair's_order": {"agree": 3, "disagree": 0}, "mean_difference": -0.44, "mean_absolute_difference_as_percent_of_the_mean_size": 8.7, "mean_absolute_difference_in_changes_between_members_as_percent_of_their_mean_size": 48.3}, "HSE06 against r²SCAN+rVV10": {"on_each_member's_sign": {"agree": 3, "disagree": 0}, "on_each_pair's_order": {"agree": 2, "disagree": 1}, "mean_difference": 1.06, "mean_absolute_difference_as_percent_of_the_mean_size": 20.9, "mean_absolute_difference_in_changes_between_members_as_percent_of_their_mean_size": 163.8}}}, {"quantity": "the tetragonal phase's mean static permittivity", "methods_and_checks": ["DFT, for one domain at 0 K, from structures that the learned potential PET-MAD proposed. Each functional has its own relaxations. Against measurements, the static permittivity of stress-free cells in r²SCAN+rVV10 had errors of −31 to +145% (8 values) in HfO2 and its alloys and −11 to +27% (6 values) in ZrO2 and its alloys."], "members": [{"member": "Al", "r²SCAN+rVV10": 34.4, "r²SCAN": 38.1, "PBEsol": 35.8, "LDA": 32.2, "HSE06": 35.6}, {"member": "Y", "r²SCAN+rVV10": 42.3, "r²SCAN": 48.3, "PBEsol": 45.3, "LDA": 36.8, "HSE06": 45.5}, {"member": "La", "note": "In every method the tetragonal cell has distorted with the cell's own period, and only 72 to 76% of the Hf and Zr that could have eight bonds keep them. That can halve its permittivity.", "r²SCAN+rVV10": 41.7, "r²SCAN": 47.3, "PBEsol": 44.5, "LDA": 35.5, "HSE06": 46.0}], "agreement": {"margin": 0.4, "all methods": {"on_each_member's_sign": {"agree": 3, "disagree": 0}, "on_each_pair's_order": {"agree": 2, "disagree": 1}}, "r²SCAN against r²SCAN+rVV10": {"on_each_member's_sign": {"agree": 3, "disagree": 0}, "on_each_pair's_order": {"agree": 3, "disagree": 0}, "mean_difference": 5.1, "mean_absolute_difference_as_percent_of_the_mean_size": 12.9, "mean_absolute_difference_in_changes_between_members_as_percent_of_their_mean_size": 29.1}, "PBEsol against r²SCAN+rVV10": {"on_each_member's_sign": {"agree": 3, "disagree": 0}, "on_each_pair's_order": {"agree": 3, "disagree": 0}, "mean_difference": 2.4, "mean_absolute_difference_as_percent_of_the_mean_size": 6.1, "mean_absolute_difference_in_changes_between_members_as_percent_of_their_mean_size": 20.3}, "LDA against r²SCAN+rVV10": {"on_each_member's_sign": {"agree": 3, "disagree": 0}, "on_each_pair's_order": {"agree": 3, "disagree": 0}, "mean_difference": -4.63, "mean_absolute_difference_as_percent_of_the_mean_size": 11.7, "mean_absolute_difference_in_changes_between_members_as_percent_of_their_mean_size": 50.6}, "HSE06 against r²SCAN+rVV10": {"on_each_member's_sign": {"agree": 3, "disagree": 0}, "on_each_pair's_order": {"agree": 2, "disagree": 1}, "mean_difference": 2.9, "mean_absolute_difference_as_percent_of_the_mean_size": 7.3, "mean_absolute_difference_in_changes_between_members_as_percent_of_their_mean_size": 39.2}}}, {"quantity": "the monoclinic phase's mean static permittivity", "methods_and_checks": ["DFT, for one domain at 0 K, from structures that the learned potential PET-MAD proposed. Each functional has its own relaxations. Against measurements, the static permittivity of stress-free cells in r²SCAN+rVV10 had errors of −31 to +145% (8 values) in HfO2 and its alloys and −11 to +27% (6 values) in ZrO2 and its alloys."], "members": [{"member": "Al", "r²SCAN+rVV10": 19.7, "r²SCAN": 19.7, "PBEsol": 20.5, "LDA": 19.2, "HSE06": 18.9}, {"member": "Y", "r²SCAN+rVV10": 19.5, "r²SCAN": 19.9, "PBEsol": 20.4, "LDA": 19.2, "HSE06": 19.2}, {"member": "La", "r²SCAN+rVV10": 20.8, "r²SCAN": 21.2, "PBEsol": 21.5, "LDA": 20.2, "HSE06": 20.3}], "agreement": {"margin": 0.2, "all methods": {"on_each_member's_sign": {"agree": 3, "disagree": 0}, "on_each_pair's_order": {"agree": 2, "disagree": 0, "too_close_to_tell": 1}}, "r²SCAN against r²SCAN+rVV10": {"on_each_member's_sign": {"agree": 3, "disagree": 0}, "on_each_pair's_order": {"agree": 2, "disagree": 0, "too_close_to_tell": 1}, "mean_difference": 0.267, "mean_absolute_difference_as_percent_of_the_mean_size": 1.3, "mean_absolute_difference_in_changes_between_members_as_percent_of_their_mean_size": 30.8}, "PBEsol against r²SCAN+rVV10": {"on_each_member's_sign": {"agree": 3, "disagree": 0}, "on_each_pair's_order": {"agree": 2, "disagree": 0, "too_close_to_tell": 1}, "mean_difference": 0.8, "mean_absolute_difference_as_percent_of_the_mean_size": 4.0, "mean_absolute_difference_in_changes_between_members_as_percent_of_their_mean_size": 15.4}, "LDA against r²SCAN+rVV10": {"on_each_member's_sign": {"agree": 3, "disagree": 0}, "on_each_pair's_order": {"agree": 2, "disagree": 0, "too_close_to_tell": 1}, "mean_difference": -0.467, "mean_absolute_difference_as_percent_of_the_mean_size": 2.3, "mean_absolute_difference_in_changes_between_members_as_percent_of_their_mean_size": 23.1}, "HSE06 against r²SCAN+rVV10": {"on_each_member's_sign": {"agree": 3, "disagree": 0}, "on_each_pair's_order": {"agree": 2, "disagree": 0, "too_close_to_tell": 1}, "mean_difference": -0.533, "mean_absolute_difference_as_percent_of_the_mean_size": 2.7, "mean_absolute_difference_in_changes_between_members_as_percent_of_their_mean_size": 38.5}}}]}